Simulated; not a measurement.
{"formula": "K2LiGeBr5", "space_group": "Cmc2_1", "property": "electric field gradients and quadrupole couplings", "method": {"name": "r²SCAN+rVV10", "program": "dft", "known_error": "In our tests on 74 crystals, 83 quadrupole couplings of various elements lay typically 10% from the measured ones, and within 25% four times in five, though small ones can be far off."}, "notes": ["The gradients are for atoms at rest. Vzz is the tensor's principal value of largest size. A coupling is the size of eQVzz/h, for the isotope's tabulated quadrupole moment Q (Stone, IAEA, INDC(NDS)-0833, 2021). A site's number counts its element's sites in the structure's order.", "The remaining notes are on the crystal's structure and ground state.", "The gap of a halide in r²SCAN+rVV10 is typically 25 to 35% too narrow, by our tests."], "caution": "The crystal's structure or ground state is in some doubt; see the notes after the results.", "structure": {"cell": {"a": 4.243, "b": 18.695, "c": 13.327}, "sites": [["K", "4a", 0, 0.1027, 0], ["K", "4a", 0, 0.1266, 0.3749], ["Li", "4a", 0, 0.4408, 0.2334], ["Ge", "4a", 0, 0.2126, 0.6607], ["Br", "4a", 0, 0.0553, 0.6349], ["Br", "4a", 0, 0.2794, 0.0188], ["Br", "4a", 0, 0.3056, 0.3037], ["Br", "4a", 0, 0.3533, 0.6815], ["Br", "4a", 0, 0.5004, 0.3954]], "relaxed_in": "r²SCAN+rVV10", "starting_structure": "a calculated one from the Alexandria database"}, "values": {"sites": {"K1": {"Vzz_1e21_V_per_m2": -1.54, "asymmetry": 0.6, "isotope": "39K", "quadrupole_coupling_size_MHz": 2.24, "highest_NQR_line_MHz": 1.18}, "K2": {"Vzz_1e21_V_per_m2": 0.79, "asymmetry": 0.43, "isotope": "39K", "quadrupole_coupling_size_MHz": 1.15, "highest_NQR_line_MHz": 0.592}, "Li": {"Vzz_1e21_V_per_m2": 0.115, "asymmetry": 0.3, "isotope": "7Li", "quadrupole_coupling_size_MHz": 0.111, "highest_NQR_line_MHz": 0.056}, "Ge": {"Vzz_1e21_V_per_m2": -4.55, "asymmetry": 0.26, "isotope": "73Ge", "quadrupole_coupling_size_MHz": 21.6, "highest_NQR_line_MHz": 3.57}, "Br1": {"Vzz_1e21_V_per_m2": 8.06, "asymmetry": 0.65, "Vzz_axis": "at 84° to its shortest bond (to Li)", "isotope": "79Br", "quadrupole_coupling_size_MHz": 60.2, "highest_NQR_line_MHz": 32.1}, "Br2": {"Vzz_1e21_V_per_m2": -16.0, "asymmetry": 0.48, "Vzz_axis": "along b", "isotope": "79Br", "quadrupole_coupling_size_MHz": 119, "highest_NQR_line_MHz": 61.9}, "Br3": {"Vzz_1e21_V_per_m2": -11.4, "asymmetry": 0.42, "Vzz_axis": "towards a neighbouring Li", "isotope": "79Br", "quadrupole_coupling_size_MHz": 84.9, "highest_NQR_line_MHz": 43.7}, "Br4": {"Vzz_1e21_V_per_m2": 19.4, "asymmetry": 0.24, "Vzz_axis": "towards a neighbouring Ge", "isotope": "79Br", "quadrupole_coupling_size_MHz": 145, "highest_NQR_line_MHz": 73.0}, "Br5": {"Vzz_1e21_V_per_m2": -2.21, "asymmetry": 0.19, "Vzz_axis": "along a", "isotope": "79Br", "quadrupole_coupling_size_MHz": 16.5, "highest_NQR_line_MHz": 8.31}}}, "ground_state": {"method": "r²SCAN+rVV10", "program": "dft", "energy_above_hull_meV_per_atom": 20, "magnetic_order": "none"}, "notes_on_the_results": {"notes": ["By Löwdin's projections, Br2's p orbital along the axis of Vzz holds 1.94 electrons, and the two across it 1.76 each on average; Br3's p orbital along the axis of Vzz holds 1.92 electrons, and the two across it 1.77 each on average; Br4's p orbital along the axis of Vzz holds 1.67 electrons, and the two across it 1.92 each on average. These counts move charge from anions to cations, so they compare only between sites with like neighbours, and to about 0.03 electron. In our tests such counts followed large changes of a gradient, but not always those of about 10%.", "The remaining notes are on the crystal's structure and ground state.", "The crystal's relaxation moved far from the starting structure."]}, "run_times": {"this_property": ["r²SCAN+rVV10 single point with electric field gradients (18 atoms, 80 k-points): 25 s on 16 vCPUs (Intel Xeon).", "r²SCAN+rVV10 single point (18 atoms, 80 k-points): 25 s on 16 vCPUs (Intel Xeon).", "Together these used 13 vCPU-minutes."]}}